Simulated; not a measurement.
{"material": "amorphous SiO₂/largely crystalline HfO₂ with an oxide layer of In", "family": "dipole layers between amorphous silica and largely crystalline hafnia", "design": {"dopant": "In", "codopant": null, "share": 50}, "added_cations_1e14_per_cm2": {"In": 7.26}, "method": "Learned potentials made this structure. NEP89 quenched the two films, and PET-MAD relaxed them, and then, with every mass set to 25 u, melted the middle of the stack at 5000 K, held it at 3200 K for 4.5 ps, cooled it to 1400 K in 9 ps and then to 100 K, and relaxed it. r²SCAN at 500 eV (PAW, Γ point, dipole correction) then relaxed it for up to 12 steps, towards 0.12 eV/Å. Atoms tagged 0 stayed where the potentials put them, and those tagged 2 moved as one body. The undoped stacks' and crystalline oxides' values were calculated beforehand in the DFT code, with the same PAW files. A threshold shift is the vacuum step of a blank, which is the same stack with a layer of HfO₂, less this stack's.", "check_against_measurements": "This method missed its check: for six elements, differences between mean shifts were 0.32 V off, where 0.25 was allowed and predicting no change gives 0.44. That supports a large change's direction, and not its size. The other quantities are unchecked. No measured shift was compared for In.", "limits": "There is no silicon channel, gate metal or fixed charge, and the layer was put at the interface by hand. The potentials have no explicit long-range electrostatics. PET-MAD's energies favour large dipoles more than r²SCAN's do, so it probably exaggerates differences between layers. The slab's free faces can set its gap. The melt's height is fixed by an assumed volume for each oxide, which the added thickness mostly repeats.", "note": "This is one small glass. Its step scatters from glass to glass by 0.6 to 1.2 V, depending on the layer, so only the mean of many is a prediction. A state's shares are as the DFT code divides it among the atoms, and another division would give other shares.", "zero_of_the_shifts": "The blank only adds HfO₂ to HfO₂, which should shift nothing, yet its vacuum step lies 0.26 ± 0.05 V from that of the stack with no layer, for an unknown cause. So the zero of these shifts is unsure by about that much, and those from the blank were mostly more negative than the measured ones. This layer's mean shift is negative from the blank and positive from the stack with no layer, so the calculation doesn't show which way it moves a threshold.", "threshold_shift_of_all_cells_V": {"mean": -0.026, "standard_error": 0.066, "cells": 124, "mean_from_the_stack_with_no_layer": 0.25}, "r2SCAN": {"vacuum_step_hafnia_less_silica_eV": -1.833, "slab_gap_eV": 3.171, "highest_filled_state_shares": {"O": 0.96, "Si": 0.03, "Hf": 0.0, "In": 0.01}, "lowest_empty_state_shares": {"O": 0.55, "Si": 0.05, "Hf": 0.03, "In": 0.36}, "threshold_shift_V": 0.008, "largest_force_left_eV_per_angstrom": 0.071, "dopants": {"In": {"effective_coordination_number": 4.56, "oxygen_bond_angstrom": 2.109, "share_of_its_oxygens_on_Si": 0.43, "share_of_its_oxygens_on_Hf": 0.57}}, "Si_O_Si_bridges": 41, "oxygens_on_one_Si": 14, "O_O_bonds": 0}, "structure_from_the_learned_potentials": {"cell_angstrom": [10.5, 10.5, 29.0], "elements": "O Si O O O O O O Si Si O O O Si O O O Si O O Si O O O Si Si O Si Si Si Si O O O O O O Si Si O Si O Si O O O O O Si Si O O O Si O O O Si O O Si O Si O O Si Si O O O O O Hf O O O Hf O O O O O O O O O Hf O Hf O O O O O O O Hf O O O O O Hf O Hf O O O Hf O Hf Hf Hf O O O Hf O Hf Hf O O O Hf Hf O Hf O Hf O O Hf O O O Hf O Hf Hf Hf O Hf O O In In O O O O O O O In In In O In O O In O In O", "tags": "11000011000111110101000110110001100010001001010111000100100101010110100021211122221122221212212211122111121222221212111121122122212211111212211111111111111111111111", "positions_angstrom": [[2.518, 3.434, 11.705], [0.79, 1.149, 9.317], [7.84, 9.416, 5.691], [8.157, 5.403, 7.481], [1.144, 0.239, 5.938], [3.814, 4.537, 5.679], [6.35, 8.838, 10.419], [6.776, 0.821, 9.691], [5.002, 1.686, 6.214], [2.759, 5.348, 6.641], [5.724, 2.92, 5.468], [4.514, 1.073, 14.392], [4.261, 10.226, 9.669], [4.344, 10.336, 13.381], [9.428, 6.633, 11.948], [5.912, 7.332, 12.562], [7.448, 3.324, 8.989], [0.986, 3.084, 11.697], [1.737, 1.59, 8.06], [3.413, 0.258, 12.137], [8.158, 5.497, 5.853], [0.932, 2.723, 5.74], [3.029, 6.828, 6.06], [9.135, 5.02, 9.894], [9.478, 8.288, 11.713], [9.995, 9.21, 8.744], [9.745, 8.572, 10.182], [0.393, 2.331, 14.558], [6.322, 9.556, 6.257], [4.019, 7.942, 6.675], [8.679, 4.283, 8.531], [4.974, 5.631, 10.14], [0.208, 4.547, 11.931], [1.177, 5.092, 6.54], [6.14, 9.698, 7.875], [0.122, 8.522, 5.695], [0.632, 0.846, 15.192], [4.744, 5.787, 8.537], [5.435, 4.437, 5.922], [9.903, 0.354, 8.793], [9.208, 5.046, 11.496], [5.652, 0.36, 5.597], [0.051, 3.935, 6.318], [8.052, 4.392, 12.38], [9.838, 3.474, 7.713], [5.183, 2.68, 10.261], [8.956, 8.503, 7.731], [1.67, 0.113, 10.211], [3.056, 9.968, 10.736], [6.221, 2.26, 9.15], [4.578, 7.365, 8.112], [5.369, 8.294, 5.844], [9.338, 4.465, 5.364], [6.54, 8.721, 12.025], [8.583, 6.984, 5.453], [2.973, 9.179, 6.585], [0.438, 2.401, 10.307], [1.333, 9.26, 6.542], [5.412, 1.902, 7.759], [6.583, 2.61, 14.986], [9.041, 8.372, 6.109], [5.823, 9.96, 12.809], [1.845, 1.586, 6.44], [8.125, 8.88, 12.317], [5.596, 4.886, 7.484], [4.963, 2.595, 14.731], [5.856, 10.013, 9.416], [3.397, 1.702, 6.031], [2.895, 8.394, 11.072], [3.217, 5.222, 8.224], [0.969, 8.95, 8.099], [6.674, 5.241, 5.224], [6.588, 7.814, 23.35], [4.025, 3.055, 16.006], [0.044, 6.075, 23.724], [7.193, 0.757, 17.809], [8.076, 9.46, 18.075], [9.901, 2.563, 19.983], [2.486, 9.571, 23.771], [5.291, 9.563, 23.72], [2.804, 4.316, 21.947], [0.085, 4.327, 21.76], [4.161, 9.467, 20.149], [6.857, 2.739, 19.6], [2.486, 6.066, 23.765], [8.06, 0.817, 21.959], [6.586, 0.814, 23.347], [7.732, 9.568, 23.776], [0.095, 4.448, 19.503], [0.091, 0.818, 21.763], [9.823, 4.71, 17.776], [0.036, 2.578, 23.714], [2.81, 0.816, 21.956], [1.925, 1.164, 18.734], [5.341, 7.808, 21.762], [8.063, 7.821, 21.966], [0.521, 6.773, 13.509], [6.651, 8.068, 17.565], [9.951, 0.205, 17.815], [5.334, 4.313, 21.754], [2.48, 2.57, 23.765], [3.974, 7.747, 18.12], [5.863, 1.01, 19.543], [4.454, 0.759, 18.11], [2.953, 9.882, 18.586], [0.093, 7.832, 21.771], [9.408, 6.092, 20.175], [8.057, 4.322, 21.954], [3.924, 6.065, 22.237], [7.727, 2.568, 23.765], [9.175, 6.071, 22.25], [1.336, 4.32, 23.343], [2.975, 5.84, 18.503], [5.34, 0.81, 21.759], [7.295, 5.327, 15.992], [5.289, 6.059, 23.715], [5.489, 7.894, 19.587], [9.266, 9.554, 20.024], [10.452, 7.808, 19.685], [5.986, 6.219, 16.994], [5.285, 2.566, 23.712], [1.317, 6.388, 19.404], [4.318, 2.636, 20.022], [1.342, 7.821, 23.354], [1.337, 0.82, 23.348], [4.144, 6.072, 20.175], [3.926, 9.567, 22.242], [7.732, 6.064, 23.774], [9.17, 2.571, 22.24], [9.783, 8.009, 17.708], [0.042, 9.579, 23.734], [3.921, 2.567, 22.236], [2.017, 4.042, 18.738], [4.503, 6.375, 15.611], [6.683, 9.57, 19.663], [0.122, 9.727, 16.137], [9.294, 2.632, 15.011], [6.582, 4.315, 23.342], [0.178, 0.712, 19.597], [9.179, 9.571, 22.254], [2.811, 7.819, 21.958], [5.704, 4.301, 19.746], [2.114, 9.388, 16.822], [9.782, 5.703, 14.619], [8.112, 4.324, 14.436], [3.006, 7.854, 15.769], [1.34, 9.352, 19.678], [0.464, 2.165, 12.935], [1.342, 3.528, 15.037], [4.587, 3.768, 13.62], [2.073, 6.026, 16.592], [8.566, 9.836, 15.911], [2.489, 6.261, 13.543], [3.052, 4.72, 15.008], [4.398, 4.046, 11.401], [10.358, 6.213, 16.569], [0.221, 8.561, 12.683], [7.921, 1.321, 15.944], [3.723, 8.975, 14.08], [6.492, 6.09, 19.13], [3.9, 7.42, 12.506], [4.683, 4.664, 17.972], [3.351, 2.596, 18.028], [0.684, 7.888, 15.211]]}, "structure_after_r2SCAN": {"cell_angstrom": [10.5, 10.5, 29.0], "elements": "O Si O O O O O O Si Si O O O Si O O O Si O O Si O O O Si Si O Si Si Si Si O O O O O O Si Si O Si O Si O O O O O Si Si O O O Si O O O Si O O Si O Si O O Si Si O O O O O Hf O O O Hf O O O O O O O O O Hf O Hf O O O O O O O Hf O O O O O Hf O Hf O O O Hf O Hf Hf Hf O O O Hf O Hf Hf O O O Hf Hf O Hf O Hf O O Hf O O O Hf O Hf Hf Hf O Hf O O In In O O O O O O O In In In O In O O In O In O", "tags": "11000011000111110101000110110001100010001001010111000100100101010110100021211122221122221212212211122111121222221212111121122122212211111212211111111111111111111111", "positions_angstrom": [[2.651, 3.38, 11.552], [0.796, 1.146, 9.304], [7.84, 9.416, 5.691], [8.157, 5.403, 7.481], [1.144, 0.239, 5.938], [3.814, 4.537, 5.679], [6.525, 8.812, 10.326], [6.836, 0.827, 9.678], [5.002, 1.686, 6.214], [2.759, 5.348, 6.641], [5.724, 2.92, 5.468], [4.771, 0.953, 14.298], [4.342, 10.217, 9.683], [4.535, 10.263, 13.233], [9.532, 6.64, 11.924], [6.191, 7.334, 12.442], [7.448, 3.324, 8.989], [1.109, 3.135, 11.556], [1.737, 1.59, 8.06], [3.493, 0.237, 12.099], [8.158, 5.497, 5.853], [0.932, 2.723, 5.74], [3.029, 6.828, 6.06], [9.178, 5.071, 9.836], [9.645, 8.284, 11.715], [9.995, 9.21, 8.744], [9.817, 8.541, 10.165], [0.817, 2.257, 14.42], [6.322, 9.556, 6.257], [4.019, 7.942, 6.675], [8.679, 4.283, 8.531], [4.907, 5.717, 10.191], [0.439, 4.668, 11.736], [1.177, 5.092, 6.54], [6.14, 9.698, 7.875], [0.122, 8.522, 5.695], [1.136, 0.726, 14.861], [4.744, 5.787, 8.537], [5.435, 4.437, 5.922], [9.903, 0.354, 8.793], [9.372, 5.083, 11.418], [5.652, 0.36, 5.597], [0.051, 3.935, 6.318], [8.32, 4.286, 12.3], [9.838, 3.474, 7.713], [5.188, 2.688, 10.179], [8.956, 8.503, 7.731], [1.704, 0.141, 10.206], [3.093, 9.975, 10.702], [6.251, 2.238, 9.116], [4.578, 7.365, 8.112], [5.369, 8.294, 5.844], [9.338, 4.465, 5.364], [6.767, 8.747, 11.934], [8.583, 6.984, 5.453], [2.973, 9.179, 6.585], [0.453, 2.444, 10.228], [1.333, 9.26, 6.542], [5.412, 1.902, 7.759], [6.994, 2.412, 14.736], [9.041, 8.372, 6.109], [6.007, 10.018, 12.588], [1.845, 1.586, 6.44], [8.326, 8.96, 12.304], [5.596, 4.886, 7.484], [5.363, 2.438, 14.562], [5.928, 10.012, 9.414], [3.397, 1.702, 6.031], [2.926, 8.382, 10.944], [3.217, 5.222, 8.224], [0.969, 8.95, 8.099], [6.674, 5.241, 5.224], [7.3, 7.77, 23.066], [4.525, 2.999, 15.847], [0.756, 6.031, 23.439], [7.792, 0.635, 17.568], [8.702, 9.351, 17.833], [10.568, 2.5, 19.714], [3.198, 9.528, 23.486], [6.003, 9.519, 23.435], [3.517, 4.272, 21.662], [0.797, 4.283, 21.476], [4.832, 9.436, 19.851], [7.503, 2.65, 19.304], [3.199, 6.022, 23.48], [8.772, 0.773, 21.675], [7.298, 0.771, 23.062], [8.444, 9.524, 23.492], [0.75, 4.388, 19.24], [0.803, 0.774, 21.479], [10.45, 4.587, 17.527], [0.749, 2.535, 23.43], [3.522, 0.772, 21.671], [2.545, 1.074, 18.412], [6.053, 7.764, 21.477], [8.775, 7.777, 21.681], [0.933, 6.653, 13.208], [7.239, 8.009, 17.313], [10.564, 0.1, 17.519], [6.046, 4.269, 21.469], [3.192, 2.527, 23.481], [4.593, 7.686, 17.843], [6.496, 0.914, 19.263], [5.079, 0.674, 17.832], [3.591, 9.778, 18.274], [0.805, 7.788, 21.486], [10.078, 6.048, 19.897], [8.769, 4.278, 21.669], [4.637, 6.022, 21.952], [8.44, 2.524, 23.481], [9.887, 6.027, 21.965], [2.049, 4.276, 23.059], [3.613, 5.783, 18.241], [6.052, 0.766, 21.474], [7.882, 5.247, 15.824], [6.002, 6.015, 23.431], [6.139, 7.831, 19.312], [9.938, 9.495, 19.755], [11.122, 7.753, 19.41], [6.532, 6.17, 16.728], [5.998, 2.522, 23.428], [1.98, 6.339, 19.152], [4.982, 2.582, 19.746], [2.055, 7.777, 23.069], [2.049, 0.776, 23.064], [4.809, 6.035, 19.893], [4.638, 9.523, 21.958], [8.445, 6.02, 23.49], [9.882, 2.528, 21.956], [10.382, 7.917, 17.454], [0.754, 9.535, 23.45], [4.633, 2.523, 21.951], [2.666, 3.986, 18.532], [5.019, 6.243, 15.375], [7.356, 9.481, 19.433], [0.682, 9.606, 15.831], [9.767, 2.535, 15.018], [7.295, 4.272, 23.057], [0.814, 0.645, 19.287], [9.891, 9.528, 21.97], [3.523, 7.775, 21.674], [6.389, 4.235, 19.456], [2.656, 9.27, 16.553], [10.307, 5.543, 14.382], [8.609, 4.159, 14.31], [3.504, 7.716, 15.459], [2.002, 9.304, 19.4], [0.576, 2.268, 12.809], [1.847, 3.381, 14.879], [4.949, 3.612, 13.46], [2.61, 5.926, 16.368], [9.12, 9.692, 15.649], [2.916, 6.092, 13.185], [3.502, 4.634, 14.815], [4.529, 3.995, 11.422], [10.889, 6.104, 16.314], [0.457, 8.506, 12.589], [8.367, 1.129, 15.66], [4.034, 8.825, 13.795], [7.147, 6.035, 18.863], [4.236, 7.259, 11.955], [5.33, 4.623, 17.714], [3.956, 2.515, 17.822], [1.213, 7.722, 14.944]]}, "run_times": ["melt and quench of 2 cells with the learned potential PET-MAD, 64 runs (164 atoms): 2,241 to 4,167 s each on 4 vCPUs (AMD EPYC, Intel Xeon).", "r²SCAN relaxation, 127 runs (164 atoms): 98 to 1,196 s each on 16 vCPUs (AMD EPYC, Intel Xeon).", "HSE06 single point, 4 runs (164 atoms): 420 to 508 s each on 16 vCPUs (AMD EPYC)."]}